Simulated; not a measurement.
{"formula": "Rb2LaF6", "space_group": "P-62m", "property": "Bader charges", "method": {"name": "r²SCAN, with Bader's analysis of the density", "program": "our DFT code", "known_error": "In our tests on over 100 crystals, our DFT code's and VASP's mean charges of an element differed by 0.01 e in the median, and by about 0.3 e at most, in perchlorates, where our DFT code's match a calculation with all the electrons."}, "notes": ["Sites are numbered by element in the order of the structure's list, and are given only where an element's atoms differ by 0.05 e or more.", "A Bader charge is not an oxidation state: in a salt it's usually smaller, and in an alloy it also counts how the atoms share the space.", "Our own script averages the atoms' charges, and gives any maximum of the density on a bond between two like atoms of a non-metal or metalloid to those atoms.", "Electrons between the atoms, as in an electride, count as an atom's unless the density has a maximum there.", "The remaining notes are on the crystal's structure and ground state.", "r²SCAN can give a metal moments that are too large, or that the real one lacks, and can choose the wrong order."], "caution": "The crystal's structure or ground state is in some doubt; see the notes after the results.", "values": {"mean_charges_e": {"Rb": 0.91, "La": 2.37, "F": -0.7}, "charges_of_unlike_sites_e": {"F1": -0.73, "F2": -0.67}, "mean_basin_volumes_Å3": {"Rb": 24.5, "La": 17.2, "F": 15.8}}, "structure": {"cell": {"a": 6.96, "c": 3.835}, "sites": [["Rb", "2c", "1/3", "2/3", 0], ["La", "1b", 0, 0, 0.5], ["F", "3f", 0.2265, 0, 0], ["F", "3g", 0.6521, 0, 0.5]], "relaxed_in": "r²SCAN", "starting_structure": "a calculated one from the Alexandria database"}, "ground_state": {"method": "r²SCAN", "program": "our DFT code", "energy_above_hull_meV_per_atom": 68, "magnetic_order": "ferromagnetic", "kind_of_order_is_decided_in_this_method": false}, "notes_on_the_results": {"notes": ["The remaining notes are on the crystal's structure and ground state.", "Another structure of this formula, one built by analogy with a form of Rb₂TbF₆, in space group C2/c, lies 15 meV per atom below the crystal.", "The magnetic order is undecided, since the lowest states are too close to rank with confidence.", "The crystal's carriers and moments are those of holes in its anions' p bands. A functional without exact exchange spreads such holes too far, and so can a hybrid on the same symmetric structure. A real crystal would probably trap them, on single anions or in bonds between two, and not be a magnetic metal."]}, "run_times": {"this_property": ["Our DFT code, r²SCAN single point with Bader charges (9 atoms, 768 k-points, spin-polarised): 2.3 min on 4 vCPUs (Intel Xeon)."]}}